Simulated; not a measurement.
{"formula": "CaV4O4(PO4)4", "space_group": "P-1", "property": "Bader charges", "method": {"name": "r²SCAN+U (U = 1 eV on V), with Bader's analysis of the density", "program": "our DFT code", "known_error": "In our tests on over 100 crystals, our DFT code's and VASP's mean charges of an element differed by 0.01 e in the median, and by about 0.3 e at most, in perchlorates, where our DFT code's match a calculation with all the electrons."}, "notes": ["Sites are numbered by element in the order of the structure's list, and are given only where an element's atoms differ by 0.05 e or more.", "A Bader charge is not an oxidation state: in a salt it's usually smaller, and in an alloy it also counts how the atoms share the space.", "Our own script averages the atoms' charges, and gives any maximum of the density on a bond between two like atoms of a non-metal or metalloid to those atoms.", "The remaining notes are on the crystal's structure and ground state.", "r²SCAN+U can choose the wrong magnetic order, or give one to a crystal that really has none.", "A U can give moments to a compound with one d electron that really has none, as it does the metal SrVO₃, and VO₂, whose ions really pair."], "caution": "The crystal's structure or ground state is in some doubt; see the notes after the results.", "values": {"mean_charges_e": {"Ca": 1.58, "V": 2.36, "P": 3.89, "O": -1.33}, "charges_of_unlike_sites_e": {"V1": 2.2, "V2": 2.34, "V3": 2.46, "O1": -1.38, "O2": -1.5, "O3": -1.36, "O4": -1.41, "O5": -1.08, "O6": -1.43, "O7": -0.83, "O8": -1.43, "O9": -1.39, "O10": -1.49}, "mean_basin_volumes_Å3": {"Ca": 10.8, "V": 6.6, "P": 2.8, "O": 14.5}}, "structure": {"cell": {"a": 5.326, "b": 7.23, "c": 10.143, "alpha": 98.91, "beta": 104.55, "gamma": 111.43}, "sites": [["Ca", "1a", 0, 0, 0], ["V", "1d", 0.5, 0, 0], ["V", "1h", 0.5, 0.5, 0.5], ["V", "2i", 0.2788, 0.7515, 0.2618], ["P", "2i", 0.0527, 0.9348, 0.6816], ["P", "2i", 0.4048, 0.5439, 0.8061], ["O", "2i", 0.108, 0.4355, 0.8219], ["O", "2i", 0.143, 0.8968, 0.8283], ["O", "2i", 0.1457, 0.276, 0.4272], ["O", "2i", 0.1332, 0.9442, 0.3191], ["O", "2i", 0.298, 0.864, 0.0975], ["O", "2i", 0.318, 0.0392, 0.6438], ["O", "2i", 0.3315, 0.6575, 0.4003], ["O", "2i", 0.3853, 0.5827, 0.6606], ["O", "2i", 0.4184, 0.5822, 0.1642], ["O", "2i", 0.4408, 0.2515, 0.0765]], "relaxed_in": "r²SCAN+U (U = 1 eV on V)", "starting_structure": "a calculated one from the Materials Project"}, "ground_state": {"method": "r²SCAN+U", "program": "our DFT code", "energy_above_hull_meV_per_atom": 115, "magnetic_order": "ferromagnetic", "kind_of_order_is_decided_in_this_method": false}, "notes_on_the_results": {"notes": ["The remaining notes are on the crystal's structure and ground state.", "The magnetic order is undecided, since the lowest states are too close to rank with confidence.", "The gap depends on the order: in r²SCAN+U and on the same k-points, another state, with opposed spins and no net moment, has a gap that is 0.09 eV wider."]}, "run_times": {"this_property": ["Our DFT code, r²SCAN+U single point with Bader charges (29 atoms, 120 k-points, spin-polarised): 91 s on 16 vCPUs (AMD EPYC)."]}}